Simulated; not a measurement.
{"material": "HfO2 with Sr on 6.25% of the cation sites and compensating vacancies on 3.12% of the O sites, stress-free", "wanted": "its permittivity, stiffness and piezoelectric constants", "series": ["Fluorite oxides with 2 Sr on cation sites and 2 anion vacancies, in a cell of 32 formula units, stress-free: the host changes", "HfO2 with n Sr on cation sites and n anion vacancies, in a cell of 32 formula units, stress-free: the number n changes", "HfO2 with 2 X on cation sites and 2 anion vacancies, in a cell of 32 formula units, stress-free: the element X changes", "HfO2 with 2 Sr on cation sites and 2 anion vacancies, in a cell of 32 formula units, stress-free: the dopants' arrangement changes"], "method": "Plane-wave PAW DFT in our DFT code, at 0 K, in a neutral periodic cell of 32 formula units, Hf30Sr2O62, with a smooth cutoff centred at 570 eV (510 in HSE06). Structures were searched with the learned potential PET-MAD, and relaxed on the forces of r²SCAN+rVV10. The cations are in one fixed quasi-random arrangement. Vacancies and guest anions are on the lowest sites that a search of each stress-free phase found. The search for the tetragonal phase leans against forms in which Hf and Zr lose their eighth bond, so such a form can lie lower. The cell's edges are relaxed and its angles held, but for the monoclinic one. Values in r²SCAN, PBEsol, LDA and HSE06 are each relaxed again in that functional, on its own lattice. Gaps are between the last filled and the first empty level on four k-points that include Γ, after a search for lower electronic states. Optical permittivities and Born charges are by perturbation theory, on k-points that our DFT code refines. The ions' harmonic response, the stiffness and the Berry phases are by finite differences on the k-point (¼, ¼, ¼), and in HSE06 on those four points.", "definitions": "Permittivities are relative and at fixed strain, stiffnesses are at fixed field, and piezoelectric constants are the proper ones. All are those of one domain, with no part from moving walls, hopping defects or a change of phase. Axes 1, 2 and 3 are x, y and z, which lie along or near each cell's a, b and c. In the polar phase a is the long axis, and c points along the polarisation as counted from the fluorite structure. The tetragonal phase has a cell like the fluorite's, and its fourfold axis is that of its largest shift, which is usually a. d33f is along c, with the plane across it clamped. A mean is a third of the trace. The effective polar frequency is that at which one vibration with all the Born charges' strength would give the ions' part of the permittivity. The shifts are means along axis 3, for a field or a strain along it, and linearity is tested only there. Coordinations are Hoppe's effective ones.", "known_errors": ["Mean errors of r²SCAN+rVV10 against measurements at room temperature, with marks that were set beforehand: monoclinic and polar fluorites' static permittivity, 17% on 4 values (mark 25%); bulk yttria-stabilised zirconia's static permittivity, 21% on 4 values (mark 20%) and 44% on 1 change with doping, which misses; doped tetragonal and cubic films' static permittivity, 41% on 6 values (mark 25%), which misses; yttria-stabilised zirconia's optical permittivity, 9% on 1 value (mark 10%).", "For HfO2 and its alloys alone, the sizes were off by these amounts: static permittivity −31 to +145% (8 values).", "For ZrO2 and its alloys alone, the sizes were off by these amounts: static permittivity −11 to +27% (6 values); optical permittivity +9% (1 value).", "Laboratories differ by up to about half on these permittivities. Stiffnesses, piezoelectric constants, strained films and uncompensated vacancies weren't checked against measurements.", "Against denser k-meshes, in one or two doped cells, the semilocal permittivities, stiffnesses and e33 moved by 0.2% at most, and the shears' e by under 2%, but the one k-point splits tetragonal HfO2's two equal principal values by up to 6%.", "In 16 polar cells VASP, along our DFT code's patterns of shifts, differed on average by 2.9% in the ions' part of ε33, 3.7% in e33 and 0.6% in C33.", "In 3 doped hafnias, the standard deviation between two or three quasi-random arrangements was 0 to 2% in the monoclinic phase's mean static permittivity, 1 to 5% in the polar one's, 18 to 39% in the tetragonal one's and 7 to 43% in e33.", "In 5 doped zirconias, the standard deviation between two or three quasi-random arrangements was 0 to 1% in the monoclinic phase's mean static permittivity, 1 to 10% in the polar one's, 2 to 7% in the tetragonal one's and 3 to 32% in e33."], "doubts": ["Some of these results are doubtful; see the notes after them."], "phases": {"polar orthorhombic (Pca2₁)": {"mean_static_permittivity": {"r²SCAN+rVV10": 21.2, "r²SCAN": 22.0, "PBEsol": 22.5, "LDA": 21.2, "HSE06": 21.3}, "static_permittivity_11_22_33": {"r²SCAN+rVV10": [19.5, 21.6, 22.5], "r²SCAN": [20.3, 22.4, 23.2], "PBEsol": [20.7, 23.3, 23.5], "LDA": [19.5, 22.1, 22.1], "HSE06": [19.7, 21.6, 22.7]}, "mean_optical_permittivity": {"r²SCAN+rVV10": 4.62, "r²SCAN": 4.6, "PBEsol": 5.02, "LDA": 5.04, "HSE06": 4.31}, "e33_C_per_m2": {"r²SCAN+rVV10": -1.4, "r²SCAN": -1.26, "PBEsol": -1.3, "LDA": -1.47, "HSE06": -1.23}, "e31_C_per_m2": {"r²SCAN+rVV10": -1.34, "r²SCAN": -1.58, "PBEsol": -1.3, "LDA": -1.03, "HSE06": -1.6}, "e32_C_per_m2": {"r²SCAN+rVV10": -1.65, "r²SCAN": -1.65, "PBEsol": -1.57, "LDA": -1.55, "HSE06": -1.6}, "e15_C_per_m2": {"r²SCAN+rVV10": -0.28, "r²SCAN": -0.39, "PBEsol": -0.27, "LDA": -0.17, "HSE06": -0.42}, "e24_C_per_m2": {"r²SCAN+rVV10": 0.47, "r²SCAN": 0.44, "PBEsol": 0.5, "LDA": 0.54, "HSE06": 0.37}, "d33_pm_per_V": {"r²SCAN+rVV10": -2.3, "r²SCAN": -1.7, "PBEsol": -2.1, "LDA": -2.8, "HSE06": -1.6}, "d31_pm_per_V": {"r²SCAN+rVV10": -1.7, "r²SCAN": -2.9, "PBEsol": -1.8, "LDA": -0.5, "HSE06": -3.2}, "d32_pm_per_V": {"r²SCAN+rVV10": -3.2, "r²SCAN": -3.0, "PBEsol": -3.1, "LDA": -3.1, "HSE06": -2.8}, "d15_pm_per_V": {"r²SCAN+rVV10": -3.5, "r²SCAN": -5.2, "PBEsol": -3.6, "LDA": -2.0, "HSE06": -5.8}, "d24_pm_per_V": {"r²SCAN+rVV10": 5.0, "r²SCAN": 4.9, "PBEsol": 5.8, "LDA": 5.9, "HSE06": 4.0}, "d33f_pm_per_V": {"r²SCAN+rVV10": -3.87, "r²SCAN": -3.47, "PBEsol": -3.75, "LDA": -4.06, "HSE06": -3.34}, "C11_C22_C33_GPa": {"r²SCAN+rVV10": [367, 358, 364], "r²SCAN": [346, 358, 366], "PBEsol": [348, 345, 351], "LDA": [383, 361, 363], "HSE06": [338, 365, 373]}, "C23_C13_C12_GPa": {"r²SCAN+rVV10": [118, 113, 140], "r²SCAN": [118, 105, 131], "PBEsol": [116, 111, 136], "LDA": [124, 127, 154], "HSE06": [118, 101, 128]}, "C44_C55_C66_GPa": {"r²SCAN+rVV10": [92, 82, 113], "r²SCAN": [90, 76, 107], "PBEsol": [85, 76, 105], "LDA": [90, 85, 114], "HSE06": [91, 73, 106]}, "Hill_bulk_and_shear_moduli_GPa": {"r²SCAN+rVV10": [203, 104], "r²SCAN": [197, 101], "PBEsol": [197, 97], "LDA": [213, 103], "HSE06": [196, 101]}, "gap_eV": {"r²SCAN+rVV10": 4.09, "r²SCAN": 4.15, "PBEsol": 3.6, "LDA": 3.55, "HSE06": 5.22}, "lattice_constants_A": {"r²SCAN+rVV10": [5.258, 5.021, 5.094], "r²SCAN": [5.274, 5.036, 5.11], "PBEsol": [5.254, 5.023, 5.093], "LDA": [5.206, 4.981, 5.047], "HSE06": [5.272, 5.042, 5.113]}, "what_explains_them_in_r²SCAN+rVV10": {"volume_per_cation_site_A3": 33.62, "density_g_per_cm3": 10.067, "by_element": {"Sr": {"coordination": 6.1, "bond_A": 2.447, "bader_charge_e": 1.59, "mean_born_charge_e": 2.65, "shift_against_O_pm_per_MV_per_cm": 0.69, "shift_against_O_pm_per_percent_of_strain": -2.16}, "Hf": {"coordination": 6.5, "bond_A": 2.124, "bader_charge_e": 2.72, "mean_born_charge_e": 5.14, "shift_against_O_pm_per_MV_per_cm": 0.77, "shift_against_O_pm_per_percent_of_strain": -1.01}, "O": {"coordination": 3.3, "bond_A": 2.127, "bader_charge_e": -1.37, "mean_born_charge_e": -2.57}}, "anions'_mean_polar_shift_A": 0.279, "vacancies'_and_guest_anions'_sites": [{"what": "anion vacancy", "bonded_sites": ["Hf", "Hf", "Sr"], "nearest_dopant_A": 2.0, "nearest_vacancy_A": 6.9}, {"what": "anion vacancy", "bonded_sites": ["Hf", "Hf", "Sr"], "nearest_dopant_A": 2.0, "nearest_vacancy_A": 6.9}], "effective_polar_frequency_per_cm": 300, "ions'_part_of_the_permittivity_33": {"linear": 17.9, "between fields of ±1 MV/cm": 17.9}, "with_the_ions_clamped": {"e33_C_per_m2": 0.53, "C33_GPa": 426}, "ions'_part_of_e33_C_per_m2": {"linear": -1.92, "between strains of ±0.5%": -1.93}}}, "tetragonal (P4₂/nmc)": {"mean_static_permittivity": {"r²SCAN+rVV10": 33.6, "r²SCAN": 29.9, "PBEsol": 32.4, "LDA": 35.3, "HSE06": 28.7}, "static_permittivity's_principal_values": {"r²SCAN+rVV10": [26.2, 29.2, 45.3], "r²SCAN": [27.0, 30.1, 32.7], "PBEsol": [29.5, 30.4, 37.2], "LDA": [26.9, 32.5, 46.5], "HSE06": [27.2, 28.6, 30.2]}, "mean_optical_permittivity": {"r²SCAN+rVV10": 4.63, "r²SCAN": 4.61, "PBEsol": 5.03, "LDA": 5.05, "HSE06": 4.33}, "Hill_bulk_and_shear_moduli_GPa": {"r²SCAN+rVV10": [211, 78]}, "gap_eV": {"r²SCAN+rVV10": 4.76, "r²SCAN": 4.78, "PBEsol": 4.2, "LDA": 4.2, "HSE06": 5.93}, "lattice_constants_A": {"r²SCAN+rVV10": [5.152, 5.108, 5.091], "r²SCAN": [5.171, 5.121, 5.103], "PBEsol": [5.149, 5.106, 5.089], "LDA": [5.096, 5.061, 5.049], "HSE06": [5.17, 5.121, 5.103]}, "share_of_Hf_and_Zr_with_eight_bonds_of_those_that_vacancies_allow": {"r²SCAN+rVV10": 0.36, "r²SCAN": 0.27, "PBEsol": 0.31, "LDA": 0.4, "HSE06": 0.31}, "what_explains_them_in_r²SCAN+rVV10": {"volume_per_cation_site_A3": 33.5, "density_g_per_cm3": 10.104, "by_element": {"Sr": {"coordination": 7.1, "bond_A": 2.487, "bader_charge_e": 1.6, "mean_born_charge_e": 2.6, "shift_against_O_pm_per_MV_per_cm": 2.11}, "Hf": {"coordination": 6.7, "bond_A": 2.133, "bader_charge_e": 2.73, "mean_born_charge_e": 5.19, "shift_against_O_pm_per_MV_per_cm": 1.55}, "O": {"coordination": 3.4, "bond_A": 2.139, "bader_charge_e": -1.37, "mean_born_charge_e": -2.59}}, "largest_shear_stress_that_the_held_shape_leaves_GPa": 1.2, "anions'_mean_tetragonal_shift_along_a_b_c_A": [0.21, 0.04, 0.07], "vacancies'_and_guest_anions'_sites": [{"what": "anion vacancy", "bonded_sites": ["Hf", "Hf", "Hf", "Sr"], "nearest_dopant_A": 2.1, "nearest_vacancy_A": 3.3}, {"what": "anion vacancy", "bonded_sites": ["Hf", "Hf", "Hf", "Sr"], "nearest_dopant_A": 2.1, "nearest_vacancy_A": 3.3}], "effective_polar_frequency_per_cm": 227, "ions'_part_of_the_permittivity_33": {"linear": 26.6, "between fields of ±1 MV/cm": 39.1}}}, "monoclinic (P2₁/c)": {"mean_static_permittivity": {"r²SCAN+rVV10": 17.6, "r²SCAN": 18.1, "PBEsol": 18.6, "LDA": 18.4, "HSE06": 17.5}, "static_permittivity's_principal_values": {"r²SCAN+rVV10": [15.0, 18.5, 19.3], "r²SCAN": [15.5, 19.0, 19.6], "PBEsol": [15.9, 19.6, 20.5], "LDA": [15.0, 18.7, 21.6], "HSE06": [15.3, 18.3, 18.9]}, "mean_optical_permittivity": {"r²SCAN+rVV10": 4.46, "r²SCAN": 4.43, "PBEsol": 4.82, "LDA": 4.86, "HSE06": 4.16}, "Hill_bulk_and_shear_moduli_GPa": {"r²SCAN+rVV10": [176, 90]}, "gap_eV": {"r²SCAN+rVV10": 3.98, "r²SCAN": 4.03, "PBEsol": 3.51, "LDA": 3.44, "HSE06": 5.11}, "lattice_constants_A": {"r²SCAN+rVV10": [5.307, 5.129, 5.187], "r²SCAN": [5.339, 5.151, 5.188], "PBEsol": [5.313, 5.134, 5.183], "LDA": [5.252, 5.083, 5.149], "HSE06": [5.345, 5.162, 5.183]}, "what_explains_them_in_r²SCAN+rVV10": {"angles_deg": [90.0, 90.0, 98.4], "volume_per_cation_site_A3": 34.92, "density_g_per_cm3": 9.691, "by_element": {"Sr": {"coordination": 5.8, "bond_A": 2.399, "bader_charge_e": 1.59, "mean_born_charge_e": 2.63, "shift_against_O_pm_per_MV_per_cm": 0.76}, "Hf": {"coordination": 6.5, "bond_A": 2.119, "bader_charge_e": 2.71, "mean_born_charge_e": 5.08, "shift_against_O_pm_per_MV_per_cm": 0.55}, "O": {"coordination": 3.3, "bond_A": 2.125, "bader_charge_e": -1.36, "mean_born_charge_e": -2.54}}, "largest_shear_stress_that_the_held_shape_leaves_GPa": 0.3, "vacancies'_and_guest_anions'_sites": [{"what": "anion vacancy", "bonded_sites": ["Hf", "Hf", "Sr"], "nearest_dopant_A": 2.0, "nearest_vacancy_A": 2.9}, {"what": "anion vacancy", "bonded_sites": ["Hf", "Hf", "Sr"], "nearest_dopant_A": 2.1, "nearest_vacancy_A": 2.9}], "effective_polar_frequency_per_cm": 330, "ions'_part_of_the_permittivity_33": {"linear": 14.1, "between fields of ±1 MV/cm": 14.1}}}}, "changes": {"from": "HfO2, stress-free", "the polar phase's mean static permittivity": {"r²SCAN+rVV10": 0.3, "r²SCAN": 0.4, "PBEsol": 0.2, "LDA": 0.1, "HSE06": 0.5, "methods_agree_on_the_sign": "too close to tell"}, "the polar phase's e33, in C/m²": {"r²SCAN+rVV10": 0.0, "r²SCAN": 0.01, "PBEsol": 0.04, "LDA": 0.0, "HSE06": 0.07, "methods_agree_on_the_sign": "too close to tell"}, "the polar phase's d33 with its plane clamped, in pm/V": {"r²SCAN+rVV10": -0.45, "r²SCAN": -0.37, "PBEsol": -0.33, "LDA": -0.42, "HSE06": -0.23, "methods_agree_on_the_sign": "yes"}, "the tetragonal phase's mean static permittivity": {"r²SCAN+rVV10": -46.0, "r²SCAN": -92.2, "PBEsol": -53.0, "LDA": -20.9, "HSE06": -52.6, "methods_agree_on_the_sign": "yes"}, "the monoclinic phase's mean static permittivity": {"r²SCAN+rVV10": 0.3, "r²SCAN": 0.5, "PBEsol": 0.4, "LDA": 0.9, "HSE06": 0.5, "methods_agree_on_the_sign": "yes"}}, "r²SCAN+rVV10_structure_of_the_polar_phase": {"cell_A": [[10.515, 0.0, 0.0], [0.0, 10.043, 0.0], [0.0, 0.0, 10.187]], "fractional_positions": {"Sr": "0.9997 0.0143 0.9989; 0.7499 0.5118 0.7533", "Hf": "0.9820 0.9885 0.5028; 0.0180 0.7547 0.7518; 0.0194 0.7550 0.2489; 0.9854 0.4824 0.9958; 0.9801 0.4923 0.5019; 0.0108 0.2600 0.7438; 0.0106 0.2680 0.2693; 0.7675 0.9830 0.7446; 0.7677 0.9940 0.2533; 0.7438 0.7677 0.0192; 0.7343 0.7609 0.4937; 0.7672 0.4906 0.2494; 0.7316 0.2542 0.0000; 0.7308 0.2568 0.5027; 0.4844 0.9861 0.9970; 0.4806 0.9911 0.4973; 0.4991 0.7645 0.7394; 0.5157 0.7572 0.2484; 0.4912 0.4902 0.0036; 0.4857 0.4855 0.5020; 0.5174 0.2532 0.7489; 0.5175 0.2562 0.2506; 0.2575 0.9886 0.7536; 0.2648 0.9874 0.2520; 0.2347 0.7532 0.9995; 0.2301 0.7564 0.4988; 0.2667 0.4883 0.7447; 0.2689 0.4893 0.2482; 0.2527 0.2633 0.9892; 0.2342 0.2552 0.4975", "O": "0.8552 0.8378 0.8682; 0.8813 0.8454 0.6232; 0.8695 0.8555 0.3765; 0.8785 0.8449 0.1348; 0.9515 0.5863 0.8256; 0.8209 0.5933 0.5411; 0.9378 0.5822 0.3092; 0.8124 0.5816 0.0544; 0.8814 0.3279 0.8863; 0.8820 0.3508 0.6211; 0.8653 0.3536 0.3785; 0.8867 0.3524 0.1320; 0.9315 0.0808 0.7768; 0.8079 0.0783 0.5537; 0.9383 0.0882 0.3120; 0.8051 0.0941 0.0817; 0.6133 0.8621 0.8761; 0.6265 0.8901 0.6257; 0.6134 0.8926 0.3752; 0.6317 0.8994 0.1277; 0.5769 0.6507 0.5827; 0.6852 0.6631 0.3116; 0.5729 0.6580 0.0705; 0.6084 0.3759 0.8838; 0.6209 0.3813 0.6196; 0.6190 0.3963 0.3738; 0.6359 0.3906 0.1276; 0.6764 0.1415 0.8269; 0.5657 0.1503 0.5734; 0.6798 0.1596 0.3230; 0.5551 0.1561 0.0726; 0.3645 0.8553 0.8729; 0.3750 0.8575 0.6218; 0.3660 0.8506 0.3735; 0.3878 0.8548 0.1216; 0.4613 0.5892 0.8224; 0.3256 0.5936 0.5735; 0.4340 0.5866 0.3183; 0.3194 0.5833 0.0694; 0.3707 0.3603 0.8693; 0.3806 0.3505 0.6227; 0.3672 0.3539 0.3731; 0.3872 0.3537 0.1234; 0.4229 0.0912 0.8255; 0.3128 0.0895 0.5735; 0.4299 0.0896 0.3224; 0.2986 0.0854 0.0694; 0.1240 0.8784 0.8700; 0.1297 0.8955 0.6233; 0.1161 0.8921 0.3772; 0.1437 0.8771 0.1333; 0.1972 0.6554 0.8174; 0.0713 0.6556 0.5729; 0.1861 0.6544 0.3242; 0.0743 0.6433 0.0760; 0.1265 0.3934 0.8747; 0.1351 0.3918 0.6254; 0.1191 0.3988 0.3762; 0.1314 0.3533 0.1215; 0.1679 0.1495 0.8384; 0.0648 0.1636 0.5572; 0.1802 0.1578 0.3151"}}, "notes_on_the_results": {"doubts": ["In every method the tetragonal cell has distorted with the cell's own period, and only 27 to 40% of the Hf and Zr that could have eight bonds keep them. That can halve its permittivity.", "The tetragonal phase's ions don't respond linearly to fields of ±1 MV/cm in r²SCAN+rVV10, so its linear values may hold only for much smaller ones."]}, "run_times": ["one phase's search with PET-MAD, and its r²SCAN+rVV10 relaxations in our DFT code, 3 runs (94 atoms): 1,306 to 1,834 s each on 4 vCPUs (AMD EPYC).", "one phase's search with PET-MAD, and its r²SCAN+rVV10 relaxations in our DFT code, 3 runs (94 atoms): 2,087 to 3,249 s each on 8 vCPUs (AMD EPYC).", "r²SCAN+rVV10 relaxations and responses to fields and strains, for 3 phases, in our DFT code (94 atoms): 6,091 s on 8 vCPUs (AMD EPYC).", "the phases relaxed again in r²SCAN, in our DFT code, with steps from PET-MAD (94 atoms): 245 s on 4 vCPUs (AMD EPYC).", "r²SCAN relaxations and responses to fields and strains, for 3 phases, in our DFT code (94 atoms): 2,667 s on 8 vCPUs (AMD EPYC).", "the phases relaxed again in PBEsol, in our DFT code, with steps from PET-MAD (94 atoms): 202 s on 4 vCPUs (AMD EPYC).", "PBEsol relaxations and responses to fields and strains, for 3 phases, in our DFT code (94 atoms): 2,080 s on 8 vCPUs (AMD EPYC).", "the phases relaxed again in LDA, in our DFT code, with steps from PET-MAD (94 atoms): 258 s on 4 vCPUs (AMD EPYC).", "LDA relaxations and responses to fields and strains, for 3 phases, in our DFT code (94 atoms): 1,842 s on 8 vCPUs (AMD EPYC).", "HSE06 relaxations and responses to fields and strains, for 3 phases, in our DFT code (94 atoms): 488 s on one H200."]}